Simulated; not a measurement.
{"formula": "Ag3Sc3HfS8", "space_group": "C2/m", "property": "refractive index and optical absorption", "method": {"name": "r²SCAN by independent particles, moved to HSE06's gap, without excitons, local fields, phonons or spin–orbit coupling", "program": "dft", "known_error": "In our tests on 54 crystals with direct gaps over 1.2 eV, it missed the refractive index measured below the gap by 3% on average, while Abbe numbers were about a quarter too high, and absorption near the edge was often only half the measured."}, "notes": ["The onsets share the error of HSE06's gap. In our tests on nine compounds of Cu with an early transition metal, HSE06 was usually too wide, by 0.3 eV on average, and in two such oxides of Ag it was within 0.25.", "Coordinates of k are in the reciprocal axes of the conventional cell.", "The remaining notes are on the crystal's structure and ground state.", "r²SCAN puts Cu's and Ag's filled d levels too high, so such a compound's gap is typically 0.6 to 1.1 eV too narrow, and can close."], "caution": "The crystal's structure or ground state is in some doubt; see the notes after the results.", "values": {"refractive_index_at_long_wavelengths": 2.63, "electronic_permittivity": 6.93, "refractive_index_at_589_nm": 2.88, "refractive_index_at_589_nm_by_polarisation": {"nearly perpendicular to the ab plane": 2.83, "along b": 2.85, "at 3° from a": 2.96}, "birefringence_at_long_wavelengths": 0.107, "birefringence_at_589_nm": 0.131, "abbe_number": null, "onset_of_direct_absorption_at_1_per_μm_eV": 2.55, "onset_above_band_gap_eV": 0.51, "onset_of_direct_absorption_at_10_per_μm_eV": 3.03, "direct_absorption_at_589_nm_per_μm": 0, "efficiency_of_an_ideal_solar_cell_0.5_μm_thick_by_direct_absorption_percent": 9.5}, "structure": {"cell": {"a": 13.014, "b": 7.448, "c": 10.083, "beta": 139.42}, "sites": [["Ag", "2a", 0, 0, 0], ["Ag", "4e", 0.25, 0.25, 0], ["Sc", "2c", 0, 0, 0.5], ["Sc", "4f", 0.25, 0.25, 0.5], ["Hf", "2d", 0, 0.5, 0.5], ["S", "4i", 0.0383, 0, 0.2832], ["S", "4i", 0.4615, 0, 0.7126], ["S", "8j", 0.2102, 0.2523, 0.7164]], "relaxed_in": "r²SCAN", "starting_structure": "a calculated one from the Alexandria database"}, "ground_state": {"method": "r²SCAN", "program": "dft", "energy_above_hull_meV_per_atom": 39, "magnetic_order": "none"}, "notes_on_the_results": {"notes": ["Every transition is moved up by 0.68 eV, which makes the least direct gap 2.17 eV, as in HSE06. The band gap in HSE06 is 2.04 eV, and without phonons nothing is absorbed between the two.", "The transition across r²SCAN's least direct gap, at the zone-boundary point k = (0, 0, 0.5), is weak: its Kane energy 2|p|²/m is 0.01 eV, as a mean over polarisations. The first transition at that point whose mean Kane energy is 1 eV or more lies 0.70 eV higher.", "Direct absorption that is under 1 per μm, but can still matter in a thick piece, begins at the least direct gap of 2.17 eV.", "Some polarisation reaches 1 per μm at 2.49 eV, and at 2.79 eV all of them do, a spread of 0.30 eV. The first polarisation lies at 65° from a and the last at 11° from c, 85° apart.", "Up to 9 eV, the mean ε₂, smoothed, has peaks of 7.9 at 3.7 eV and 9.3 at 5.7 eV.", "The mean index rises by 0.3255 from 656 to 486 nm, for an Abbe number of 5.8, which doesn't count, since the crystal absorbs at or near those wavelengths.", "Sunlight (AM1.5G) offers 13.8 mA/cm² above the band gap of 2.04 eV, of which a film 500 nm thick on a mirror, with no reflection at its front, absorbs 6.0 by direct transitions. With only the radiative loss of a perfect absorber with that gap, a film's efficiency would be 9.5%.", "The remaining notes are on the crystal's structure and ground state.", "The crystal's relaxation moved far from the starting structure."]}, "run_times": {"this_property": ["HSE06 single point with band energies (15 atoms, 48 k-points, bands at 1 k-point): 61 s on 16 vCPUs (AMD EPYC).", "r²SCAN single point with independent-particle optics, 2 runs (15 atoms, 60 k-points): 30 s (1 k-point for the optics, 42 empty bands) and 7.6 min (81 empty bands) on 4 vCPUs (AMD EPYC).", "Together these used 49 vCPU-minutes."]}}